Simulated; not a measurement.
{"formula": "Ca3Ce2TiP6", "space_group": "C2/m", "property": "electric field gradients and quadrupole couplings", "method": {"name": "r²SCAN", "program": "dft", "known_error": "In our tests on 74 crystals, 83 quadrupole couplings of various elements lay typically 10% from the measured ones, and within 25% four times in five, though small ones can be far off."}, "notes": ["The gradients are for atoms at rest. Vzz is the tensor's principal value of largest size. A coupling is the size of eQVzz/h, for the isotope's tabulated quadrupole moment Q (Stone, IAEA, INDC(NDS)-0833, 2021). A site's number counts its element's sites in the structure's order.", "Spin–orbit coupling is left out, which can move the gradients at and beside Ce. In our tests it moved some heavy elements' by next to nothing, and Bi's in Bi₂Se₃ by over half.", "The remaining notes are on the crystal's structure and ground state.", "r²SCAN leaves the 4f electron of trivalent Ce at the Fermi level, which can make an insulator a metal. A partly filled 4f shell has several states in r²SCAN, and a calculation can end in one that is up to 0.1 eV per atom above the lowest."], "caution": "The crystal's structure or ground state is in some doubt; see the notes after the results.", "values": {"sites": {"Ca1": {"Vzz_1e21_V_per_m2": 2.09, "asymmetry": 0.12, "isotope": "43Ca", "quadrupole_coupling_size_MHz": 2.07, "highest_NQR_line_MHz": 0.442}, "Ca2": {"Vzz_1e21_V_per_m2": -1.03, "asymmetry": 0.54, "isotope": "43Ca", "quadrupole_coupling_size_MHz": 1.02, "highest_NQR_line_MHz": 0.211}, "Ce": {"Vzz_1e21_V_per_m2": null}, "Ti": {"Vzz_1e21_V_per_m2": -0.167, "asymmetry": 0.16, "Vzz_axis": "towards a neighbouring P", "isotope": "49Ti", "quadrupole_coupling_size_MHz": 0.997, "highest_NQR_line_MHz": 0.213}, "P1": {"Vzz_1e21_V_per_m2": 2.44, "asymmetry": 0.28}, "P2": {"Vzz_1e21_V_per_m2": 2.41, "asymmetry": 0.28}}}, "structure": {"cell": {"a": 6.932, "b": 12.014, "c": 7.009, "beta": 109.39}, "sites": [["Ca", "2a", 0, 0, 0], ["Ca", "4g", 0, 0.3305, 0], ["Ce", "4h", 0, 0.1662, 0.5], ["Ti", "2d", 0, 0.5, 0.5], ["P", "4i", 0.264, 0, 0.7243], ["P", "8j", 0.2309, 0.3438, 0.7248]], "relaxed_in": "r²SCAN", "starting_structure": "a calculated one from the Alexandria database"}, "ground_state": {"method": "r²SCAN", "program": "dft", "energy_above_hull_meV_per_atom": 56, "magnetic_order": "none"}, "notes_on_the_results": {"notes": ["In 10²¹ V/m², Vzz comes out as +3.91 (asymmetry 0.07) at Ce. That isn't given as a value, since the f shell may be partly filled, and this calculation can't be relied on for which of its orbitals are filled.", "The remaining notes are on the crystal's structure and ground state.", "In r²SCAN, a gap as narrow as this crystal's is often half the real one, or less.", "Its Ce comes out tetravalent, with no moment, which is doubtful in a compound without N, O, F or Cl: in our tests Ce was trivalent in all 30 such compounds that had a gap and a measured structure, though most of their formulas ask for that. So the real crystal, if it exists, may have moments on Ce, and then a narrower gap or none, whatever the method's usual error."]}, "run_times": {"this_property": ["r²SCAN single point with electric field gradients (12 atoms, 135 k-points): 22 s on 4 vCPUs (AMD EPYC)."]}}